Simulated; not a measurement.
{"formula": "Ta3V3Pt2", "space_group": "R32", "property": "magnetic ordering temperature, exchange couplings and magnons", "method": {"name": "r²SCAN linear response, with a classical Monte Carlo", "program": "The DFT code and UppASD 6.0.2"}, "notes": ["The spins are turned slightly, with all the electrons free to relax, and the energy is mapped on E = −Σ J e·e over pairs of unit vectors, so a positive J favours parallel spins.", "The model leaves out anisotropy, which can hold a collinear order against a small gain.", "The Curie–Weiss temperature is much rougher than an ordering temperature, and can have the wrong sign where couplings compete.", "A coupling's neighbours are the number of such pairs that an atom of its first site has, on average.", "The values leave out spin–orbit coupling.", "The remaining notes are on the crystal's structure and ground state.", "r²SCAN can give a metal moments that are too large, or that the real one lacks, and can choose the wrong order."], "caution": "Some of these results are doubtful; see the notes after them.", "structure": {"cell": {"a": 7.043, "c": 8.716}, "sites": [["Ta", "9d", 0.2569, 0, 0], ["V", "9e", 0.7583, 0, 0.5], ["Pt", "6c", 0, 0, 0.247]], "relaxed_in": "r²SCAN", "starting_structure": "a calculated one from the Open Quantum Materials Database"}, "values": {"curie_temperature_K": null, "mean_field_temperature_K": null, "curie_weiss_temperature_K": 49, "model_keeps_the_order": false, "magnon_bandwidth_meV": null, "mean_spins_with_what_they_induce_μB": {"V": 0.78}, "chief_couplings": [{"pair": "V–V", "distance_Å": 2.95, "neighbours": 2, "spins": "67% opposed", "J_meV": -4.82}, {"pair": "V–V", "distance_Å": 3.11, "neighbours": 1.33, "spins": "opposed", "J_meV": -2.96}, {"pair": "V–V", "distance_Å": 3.11, "neighbours": 0.667, "spins": "parallel", "J_meV": -1.8}, {"pair": "V–V", "distance_Å": 4.66, "neighbours": 4, "spins": "67% opposed", "J_meV": -2.53}, {"pair": "V–V", "distance_Å": 4.73, "neighbours": 1.33, "spins": "opposed", "J_meV": -1.8}, {"pair": "V–V", "distance_Å": 4.73, "neighbours": 2.67, "spins": "half opposed", "J_meV": -0.81}, {"pair": "V–V", "distance_Å": 5.0, "neighbours": 2, "spins": "parallel", "J_meV": 7.49}, {"pair": "V–V", "distance_Å": 5.0, "neighbours": 4, "spins": "parallel", "J_meV": 2.17}, {"pair": "V–V", "distance_Å": 7.04, "neighbours": 2, "spins": "parallel", "J_meV": 2.63}, {"pair": "V–V", "distance_Å": 7.04, "neighbours": 4, "spins": "parallel", "J_meV": 0.92}, {"pair": "V–V", "distance_Å": 9.99, "neighbours": 0.667, "spins": "parallel", "J_meV": -6.13}, {"pair": "V–V", "distance_Å": 9.99, "neighbours": 1.33, "spins": "parallel", "J_meV": -4.53}, {"pair": "V–V", "distance_Å": 9.99, "neighbours": 4, "spins": "parallel", "J_meV": 0.2}]}, "ground_state": {"method": "r²SCAN", "program": "dft", "energy_above_hull_meV_per_atom": 6, "magnetic_order": "ferrimagnetic"}, "notes_on_the_results": {"notes": ["In this calculation it is a metal. The moment on Ta (0.10 μB) counts as induced, and not as a spin. Induced moments are by Hirshfeld's partitioning.", "All of one atom's couplings add up to: V +33.0 meV. In such a sum each counts as positive where it favours this order. The model fades them out between 12 and 24 Å, and each sum is of the faded ones, though the chief couplings are given whole. Couplings that aren't listed change these sums markedly. Pairs that the crystal's symmetry relates have different couplings in this order, which no Heisenberg model on a rigid lattice would give. The couplings are therefore averaged, and then add up to: V +32.4 meV. In the model, parallel spins lie 9.9 meV per spin above this order, with the structure held.", "Cooled in UppASD, the model ends in a spiral or canted state, 9.4 meV per spin below this order. That gain is 36.7% of the cooled state's energy. In that state the V–V pairs at 5.00 Å that are parallel in this order have a mean cosine of +0.62, and the V–V pairs at 9.99 Å that are parallel in this order have a mean cosine of −0.22. That is for the averaged couplings. With those that were calculated, a small turn lowers this order's energy markedly, so a canted state or another order may lie lower.", "In a classical Monte Carlo (UppASD) the cooled state orders at 157 K, against 194 K in mean field. Since that state isn't the collinear order that was calculated, neither of its temperatures is given as a value. Couplings from small turns may not hold so far from the calculated order, so they suggest only that turning some spins would lower it. Moments this small change their size as they turn, which the model leaves out, so the temperatures may be wrong by a factor of two or more. In a ferrimagnet the Curie–Weiss temperature describes only the susceptibility far above the transition, and says little about the transition itself.", "The response is on a k-mesh of 686 points, with a smearing of 0.1 eV.", "A metal's distant couplings converge slowly. In our test on 142 metals of up to 16 atoms, by the force theorem, a k-mesh 1.5 times as fine, with the couplings faded out by 36 Å, changed the mean-field temperature by a median 1%. It changed those stiffnesses and magnon speeds that we would give as values by a median 3%, and one in ten by over 14%, and it reversed the order's stability against small turns in 9 of the metals.", "The remaining notes are on the crystal's structure and ground state.", "A non-collinear magnetic order, of which none was calculated, is likely to be lower."]}, "run_times": {"this_property": ["r²SCAN single point (8 atoms, 128 k-points, spin-polarised, light settings): 18 s on 4 vCPUs (AMD EPYC).", "r²SCAN single point with exchange couplings (8 atoms, 686 k-points, spin-polarised): 21 min on 16 vCPUs (Intel Xeon).", "UppASD, classical Heisenberg Monte Carlo temperature scan with the model's ground state (3 spins and 2,065 couplings per cell, supercells of some thousands of spins): 9.5 min on 4 vCPUs (AMD EPYC).", "Together these used 6.3 vCPU-hours."]}}